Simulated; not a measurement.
{"formula": "Ag2HgSnTe3S", "space_group": "Cm", "property": "lattice thermal conductivity", "of": {"temperature_K": 600}, "method": {"name": "the phonons' Boltzmann equation with three-phonon, four-phonon and isotope scattering, and wave-like tunnelling between branches, on forces from r²SCAN+rVV10", "program": "The DFT code, phono3py 4.13 and FourPhonon 1.3, with our own scripts for the force constants", "known_error": "In our tests near 300 K, some in PBEsol, crystals that were too anharmonic for this method or had imaginary modes came out at 0.3 to 4 times the measured value."}, "notes": ["Te and S are ordered here on sites with like surroundings, over which a real sample may mix them at random. The conductivity is the ordered model's. Scattering by disorder is left out, so the disordered alloy's may be several times lower, above all where it mixes unlike masses.", "An element's sites are numbered in the order in which the structure lists them.", "Wavevectors q are in the reciprocal axes of the conventional cell.", "The values leave out spin–orbit coupling.", "The remaining notes are on the crystal's structure and ground state.", "The ground state's two gaps alone don't show whether spin–orbit coupling has inverted the bands.", "r²SCAN+rVV10 puts Cu's and Ag's filled d levels too high, so such a compound's gap is typically 0.6 to 1.1 eV too narrow, and can close."], "caution": "Some of these results are doubtful; see the notes after them.", "values": {"conductivity_W_per_m_K": null}, "structure": {"cell": {"a": 8.739, "b": 8.94, "c": 7.628, "beta": 124.69}, "sites": [["Ag", "4b", 0, 0.219, 0], ["Hg", "2a", 0.5279, 0, 0.4713], ["Sn", "2a", 0.0243, 0, 0.4622], ["Te", "2a", 0.6351, 0, 0.1879], ["Te", "4b", 0.1214, 0.2446, 0.7298], ["S", "2a", 0.1451, 0, 0.2423]], "relaxed_in": "r²SCAN+rVV10", "starting_structure": "a calculated one from the Open Quantum Materials Database"}, "ground_state": {"method": "r²SCAN+rVV10", "program": "dft", "energy_above_hull_meV_per_atom": 46, "magnetic_order": "none"}, "notes_on_the_results": {"notes": ["The conductivity isn't settled, since in displacements as large as thermal motion's at 600 K the cubic forces are 36.5% of the harmonic ones, and we trust force constants of the lattice at rest only up to 30%. The fitted force constants give no imaginary phonon.", "Its phonons' widths are on average 22.5% of their frequencies, counting none as over 100%, where we trust this perturbation theory only up to 8%. Without four-phonon scattering, whose calculated rates are unsure once they are so high, the mean width would be 7.9%. The solution itself came to 0.27 W/(m K), as a mean over directions. That and the figures below may be far off, and count as no values. In our tests, crystals that were too anharmonic mostly came out at 0.4 to 0.9 times their measured conductivities, but CuI at 4 times. The force constants were fitted to the forces in 178 randomly displaced supercells, without the long-range forces of Born charges, for which the crystal's gap in r²SCAN+rVV10 is too narrow.", "By direction, the solution came to 0.25 W/(m K) along a, 0.28 along b and 0.27 along c.", "The heat capacity is 1.34 MJ/(m³ K). In displacements as large as classical thermal motion's, the cubic forces are 37% of the harmonic ones. The strongest bonds set that figure, which says little of a loosely held atom. Over all the modes, most of which carry little heat, the phonons' widths are on average 22.5% of their frequencies, and would be 7.9% without four-phonon scattering. Four-phonon collisions make 48% of the scattering of those that carry the heat.", "Half of the heat is carried by phonons below 13 cm⁻¹, and nine tenths below 66, in a spectrum that reaches 317 and whose widest gap runs from 246 to 307. Half is carried by free paths of over 9.5 nm, in modes that hold 0.28% of the heat capacity. Half is carried by phonons that are faster than 1.3 km/s, and half by those that live longer than 8.1 ps. These medians follow whichever modes still carry the heat, so more scattering can raise them.", "By frequency, in steps of 10 cm⁻¹ from zero, the shares of the heat are 31, 35, 7, 5, 5, 4, 6 and 3%, with 4% above 80. By branch, counted from the lowest at each wavevector, the first 6 carry 37, 28, 4, 2, 3 and 3%, and the other 18 together 22%.", "These are the 8 modes with the largest shares of the heat on this mesh of 1,458 wavevectors, each with its number of equivalent wavevectors, its frequency, speed and lifetime, and their joint share: branch 1 at q = (1/9, 1/9, −1/9), ×4, 8 cm⁻¹, 1.6 km/s, 30 ps, 4.8%; branch 1 at q = (1/9, 1/9, 0), ×4, 8 cm⁻¹, 1.6 km/s, 25 ps, 4.1%; branch 1 at q = (1/9, 0, 0), ×2, 6 cm⁻¹, 1.3 km/s, 51 ps, 3.2%; branch 2 at q = (0, 1/9, 1/9), ×4, 10 cm⁻¹, 1.4 km/s, 22 ps, 2.7%; branch 2 at q = (0, 1/9, 0), ×2, 7 cm⁻¹, 1.6 km/s, 31 ps, 2.6%; branch 2 at q = (0, 0, 1/9), ×2, 10 cm⁻¹, 1.5 km/s, 27 ps, 2.5%; branch 1 at q = (0, 1/9, 1/9), ×4, 9 cm⁻¹, 1.2 km/s, 23 ps, 2.2%; branch 2 at q = (1/9, 1/9, 0), ×4, 10 cm⁻¹, 1.4 km/s, 16 ps, 2.2%. The modes nearest Γ also stand for the longer waves that the mesh misses, so their shares, and those of the lowest frequencies, depend on the mesh. The four-phonon rates are sampled at random, so the lifetime and share of a mode that is scattered mostly that way can be far off.", "It would be 68% higher without four-phonon scattering, the same with one isotope of each element, and the same by relaxation times, which treat every collision as resisting the flow. Tunnelling between modes gives 57% of it, or 0.15 W/(m K), which is left out of the shares of the heat above. Our own correction for the longest sound waves, which phono3py's mesh samples poorly, gives 7% of the conductivity. In grains of 100 nm, whose walls scatter every phonon, it is 0.25 W/(m K), or 93% as much. Of the heat in those grains, tunnelling aside, half is carried below 16 cm⁻¹ and nine tenths below 68, and the lowest three branches carry 64%. With the bulk crystal's tunnelling, the conductivity within such a grain is 0.23 W/(m K) along a, 0.27 along b and 0.25 along c. Tunnelling isn't calculated again for the mean values without four-phonon scattering, with one isotope of each element and in grains, but is held at 0.15 W/(m K).", "By the fitted force constants, the lowest optical mode at Γ is 20 cm⁻¹, moving the atoms mostly along b, with 44% of its kinetic energy on Ag, 29% on Hg and 25% on Te (14% on Te1 and 11% on Te2); and the lowest mode of the waves that double the cell, at q = (0, 0, 1/2), is 15 cm⁻¹, with 62% of its kinetic energy on Ag and 31% on Te (21% on Te2). Under 40 cm⁻¹ the fit can be off by tens of cm⁻¹, and can hide a weak instability.", "At 600 K its phonons are strongly damped. Heat then also shifts their frequencies, which is left out, and can change the value by a third or more.", "A separate calculation of its harmonic spectrum, by frozen waves, found no imaginary mode at its own wavevectors."]}, "run_times": {"this_property": ["Drawing of randomly displaced supercells: 2 s on 4 vCPUs (Intel Xeon).", "r²SCAN+rVV10 single point, 68 runs: from 13 s (24 atoms, 32 k-points) to 1.8 min (40 atoms, 24 k-points) on 16 vCPUs, summing to 37 min.", "r²SCAN+rVV10 single point, 105 runs: from 36 s (32 atoms, 16 k-points) to 7.7 min (40 atoms, 24 k-points) on 4 vCPUs, summing to 3.1 h.", "r²SCAN+rVV10 single point, 9 runs: from 3 s (40 atoms, 16 k-points) to 4 s (40 atoms, 32 k-points) on one H100 GPU, summing to 33 s.", "phono3py and FourPhonon, phonon Boltzmann transport with three-phonon scattering and randomly sampled four-phonon processes, after a fit of force constants to given forces (8 atoms, 1,458 three-phonon q-points): 7.7 min on 16 vCPUs (AMD EPYC).", "Together these used 24 vCPU-hours and 33 s of an H100."]}}